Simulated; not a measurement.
{"series": "Wet etching by H₂O₂, as an oxidant, with 3 further water molecules: Si(GeH₃)–GeH₃, with H or F on the centre", "what_changes": "the number of F groups on the centre", "about": "These values are gathered from the members' own records, and the series may have further members that aren't given here. A pair of members is compared in the methods that have both. The methods disagree on it if two put it in opposite orders, each by more than any stated margin, and it's otherwise too close to tell if one is within that margin. Signs are counted likewise. A percentage is null where the mean size is within the margin. Agreement between methods doesn't show that they're right.", "quantities": [{"quantity": "the free-energy barrier at 25 °C, in kJ/mol, as the largest rise from the separate reactants, their complex or an intermediate", "methods_and_checks": ["Each cluster is a free molecule, whose name gives the bond that breaks after a dash, or as atoms 1 and 2 of its SMILES, and one step's rate isn't a film's etch rate. The functionals' values are def2-TZVPD single points by PySCF 2.15.1, in SMD water unless another continuum is named, on B3LYP-D4's structures, which a learned potential proposed, and with B3LYP-D4's vibrations. Any CCSD(T) is Psi4 1.11's DLPNO, with MP2's correction to the basis limit and ωB97M-V's solvation. The separate reactants are the cluster alone, and the etchant with its waters, each at 1 mol/L but for water, which is pure. Every method's barrier is along the path whose top is the lowest found by ωB97M-V, though it may start from a minimum beside that path, and every method's highest free energy is on that same path, which needn't be the lowest by the other methods. These calculations missed their check against measurements. ωB97M-V's barriers are 13 kJ/mol (17%) off on average for molecules in water, and order 49 of 53 clearly different pairs rightly, but its differences are about as far off as the measured ones are large. Against films' etch rates it's 27 kJ/mol (30%) off for Si, Ge and their compounds, and 44 (54%) too low for metals' oxides. It orders only 24 of 35 clear pairs of films rightly, and wrongly makes nitride faster than silica in dilute HF, and Ge slower than Si in H₂O₂.", "In our oxidations by peroxides, ωB97M-V is on average 14 kJ/mol (about 12% of the barrier) above CCSD(T) at 100 highest saddles whose O–O is over 1.7 Å, by up to 49, but on average level with it at 292 shorter ones. So a barrier with a long O–O is probably too high, and its choice between two mechanisms with unlike O–O lengths is unreliable.", "The products' complex is the lowest oxidised form that was found, which may lie further steps beyond the last saddle."], "members": [{"member": "SiH₂(GeH₃)–GeH₃", "note": "Oxidation in several steps.", "ωB97M-V": 129.0, "PBE0-D3(BJ)": 115.1, "r²SCAN-D4": 90.6, "LC-ωPBE-D3(BJ)": 145.4, "CCSD(T)": 132.1, "ωB97M-V in C-PCM": 137.3}, {"member": "Si(GeH₃)F₂–GeH₃", "note": "Oxidation in several steps.", "ωB97M-V": 76.2, "PBE0-D3(BJ)": 59.1, "r²SCAN-D4": 27.6, "LC-ωPBE-D3(BJ)": 92.7, "ωB97M-V in C-PCM": 85.8}], "agreement": {"margin": 4.0, "all methods": {"on_each_member's_sign": {"agree": 2, "disagree": 0}, "on_each_pair's_order": {"agree": 1, "disagree": 0}}, "PBE0-D3(BJ) against ωB97M-V": {"on_each_member's_sign": {"agree": 2, "disagree": 0}, "on_each_pair's_order": {"agree": 1, "disagree": 0}, "mean_difference": -15.5, "mean_absolute_difference_as_percent_of_the_mean_size": 15.1, "mean_absolute_difference_in_changes_between_members_as_percent_of_their_mean_size": 6.1}, "r²SCAN-D4 against ωB97M-V": {"on_each_member's_sign": {"agree": 2, "disagree": 0}, "on_each_pair's_order": {"agree": 1, "disagree": 0}, "mean_difference": -43.5, "mean_absolute_difference_as_percent_of_the_mean_size": 42.4, "mean_absolute_difference_in_changes_between_members_as_percent_of_their_mean_size": 19.3}, "LC-ωPBE-D3(BJ) against ωB97M-V": {"on_each_member's_sign": {"agree": 2, "disagree": 0}, "on_each_pair's_order": {"agree": 1, "disagree": 0}, "mean_difference": 16.5, "mean_absolute_difference_as_percent_of_the_mean_size": 16.0, "mean_absolute_difference_in_changes_between_members_as_percent_of_their_mean_size": 0.2}, "ωB97M-V in C-PCM against ωB97M-V": {"on_each_member's_sign": {"agree": 2, "disagree": 0}, "on_each_pair's_order": {"agree": 1, "disagree": 0}, "mean_difference": 8.95, "mean_absolute_difference_as_percent_of_the_mean_size": 8.7, "mean_absolute_difference_in_changes_between_members_as_percent_of_their_mean_size": 2.5}}}, {"quantity": "the path's highest free energy above the separate reactants at 25 °C, in kJ/mol", "methods_and_checks": ["Each cluster is a free molecule, whose name gives the bond that breaks after a dash, or as atoms 1 and 2 of its SMILES, and one step's rate isn't a film's etch rate. The functionals' values are def2-TZVPD single points by PySCF 2.15.1, in SMD water unless another continuum is named, on B3LYP-D4's structures, which a learned potential proposed, and with B3LYP-D4's vibrations. Any CCSD(T) is Psi4 1.11's DLPNO, with MP2's correction to the basis limit and ωB97M-V's solvation. The separate reactants are the cluster alone, and the etchant with its waters, each at 1 mol/L but for water, which is pure. Every method's barrier is along the path whose top is the lowest found by ωB97M-V, though it may start from a minimum beside that path, and every method's highest free energy is on that same path, which needn't be the lowest by the other methods. These calculations missed their check against measurements. ωB97M-V's barriers are 13 kJ/mol (17%) off on average for molecules in water, and order 49 of 53 clearly different pairs rightly, but its differences are about as far off as the measured ones are large. Against films' etch rates it's 27 kJ/mol (30%) off for Si, Ge and their compounds, and 44 (54%) too low for metals' oxides. It orders only 24 of 35 clear pairs of films rightly, and wrongly makes nitride faster than silica in dilute HF, and Ge slower than Si in H₂O₂.", "In our oxidations by peroxides, ωB97M-V is on average 14 kJ/mol (about 12% of the barrier) above CCSD(T) at 100 highest saddles whose O–O is over 1.7 Å, by up to 49, but on average level with it at 292 shorter ones. So a barrier with a long O–O is probably too high, and its choice between two mechanisms with unlike O–O lengths is unreliable.", "The products' complex is the lowest oxidised form that was found, which may lie further steps beyond the last saddle."], "members": [{"member": "SiH₂(GeH₃)–GeH₃", "ωB97M-V": 129.0, "PBE0-D3(BJ)": 115.1, "r²SCAN-D4": 90.6, "LC-ωPBE-D3(BJ)": 145.4, "CCSD(T)": 132.1, "ωB97M-V in C-PCM": 137.3}, {"member": "Si(GeH₃)F₂–GeH₃", "ωB97M-V": 76.2, "PBE0-D3(BJ)": 59.1, "r²SCAN-D4": 27.6, "LC-ωPBE-D3(BJ)": 92.7, "ωB97M-V in C-PCM": 85.8}], "agreement": {"margin": 4.0, "all methods": {"on_each_member's_sign": {"agree": 2, "disagree": 0}, "on_each_pair's_order": {"agree": 1, "disagree": 0}}, "PBE0-D3(BJ) against ωB97M-V": {"on_each_member's_sign": {"agree": 2, "disagree": 0}, "on_each_pair's_order": {"agree": 1, "disagree": 0}, "mean_difference": -15.5, "mean_absolute_difference_as_percent_of_the_mean_size": 15.1, "mean_absolute_difference_in_changes_between_members_as_percent_of_their_mean_size": 6.1}, "r²SCAN-D4 against ωB97M-V": {"on_each_member's_sign": {"agree": 2, "disagree": 0}, "on_each_pair's_order": {"agree": 1, "disagree": 0}, "mean_difference": -43.5, "mean_absolute_difference_as_percent_of_the_mean_size": 42.4, "mean_absolute_difference_in_changes_between_members_as_percent_of_their_mean_size": 19.3}, "LC-ωPBE-D3(BJ) against ωB97M-V": {"on_each_member's_sign": {"agree": 2, "disagree": 0}, "on_each_pair's_order": {"agree": 1, "disagree": 0}, "mean_difference": 16.5, "mean_absolute_difference_as_percent_of_the_mean_size": 16.0, "mean_absolute_difference_in_changes_between_members_as_percent_of_their_mean_size": 0.2}, "ωB97M-V in C-PCM against ωB97M-V": {"on_each_member's_sign": {"agree": 2, "disagree": 0}, "on_each_pair's_order": {"agree": 1, "disagree": 0}, "mean_difference": 8.95, "mean_absolute_difference_as_percent_of_the_mean_size": 8.7, "mean_absolute_difference_in_changes_between_members_as_percent_of_their_mean_size": 2.5}}}, {"quantity": "the free energy of the whole reaction with the neutral reagent, between separate molecules with no explicit water at 25 °C, in kJ/mol", "methods_and_checks": ["Each cluster is a free molecule, whose name gives the bond that breaks after a dash, or as atoms 1 and 2 of its SMILES, and one step's rate isn't a film's etch rate. The functionals' values are def2-TZVPD single points by PySCF 2.15.1, in SMD water unless another continuum is named, on B3LYP-D4's structures, which a learned potential proposed, and with B3LYP-D4's vibrations. Any CCSD(T) is Psi4 1.11's DLPNO, with MP2's correction to the basis limit and ωB97M-V's solvation. The separate reactants are the cluster alone, and the etchant with its waters, each at 1 mol/L but for water, which is pure.", "Against eight measured equilibria, ωB97M-V's net reactions are 28 kJ/mol (109%) too favourable for the four in which HF replaces a borate's OH, and 6 (47%) off on average for the rest."], "members": [{"member": "SiH₂(GeH₃)–GeH₃", "ωB97M-V": -418.2, "PBE0-D3(BJ)": -396.6, "r²SCAN-D4": -407.6, "LC-ωPBE-D3(BJ)": -411.7, "CCSD(T)": -424.5, "ωB97M-V in C-PCM": -415.4}, {"member": "Si(GeH₃)F₂–GeH₃", "ωB97M-V": -476.2, "PBE0-D3(BJ)": -454.5, "r²SCAN-D4": -466.4, "LC-ωPBE-D3(BJ)": -469.8, "CCSD(T)": -483.1, "ωB97M-V in C-PCM": -474.6}], "agreement": {"margin": 4.0, "all methods": {"on_each_member's_sign": {"agree": 2, "disagree": 0}, "on_each_pair's_order": {"agree": 1, "disagree": 0}}, "PBE0-D3(BJ) against ωB97M-V": {"on_each_member's_sign": {"agree": 2, "disagree": 0}, "on_each_pair's_order": {"agree": 1, "disagree": 0}, "mean_difference": 21.6, "mean_absolute_difference_as_percent_of_the_mean_size": 4.8, "mean_absolute_difference_in_changes_between_members_as_percent_of_their_mean_size": 0.2}, "r²SCAN-D4 against ωB97M-V": {"on_each_member's_sign": {"agree": 2, "disagree": 0}, "on_each_pair's_order": {"agree": 1, "disagree": 0}, "mean_difference": 10.2, "mean_absolute_difference_as_percent_of_the_mean_size": 2.3, "mean_absolute_difference_in_changes_between_members_as_percent_of_their_mean_size": 1.4}, "LC-ωPBE-D3(BJ) against ωB97M-V": {"on_each_member's_sign": {"agree": 2, "disagree": 0}, "on_each_pair's_order": {"agree": 1, "disagree": 0}, "mean_difference": 6.45, "mean_absolute_difference_as_percent_of_the_mean_size": 1.4, "mean_absolute_difference_in_changes_between_members_as_percent_of_their_mean_size": 0.2}, "CCSD(T) against ωB97M-V": {"on_each_member's_sign": {"agree": 2, "disagree": 0}, "on_each_pair's_order": {"agree": 1, "disagree": 0}, "mean_difference": -6.6, "mean_absolute_difference_as_percent_of_the_mean_size": 1.5, "mean_absolute_difference_in_changes_between_members_as_percent_of_their_mean_size": 1.0}, "ωB97M-V in C-PCM against ωB97M-V": {"on_each_member's_sign": {"agree": 2, "disagree": 0}, "on_each_pair's_order": {"agree": 1, "disagree": 0}, "mean_difference": 2.2, "mean_absolute_difference_as_percent_of_the_mean_size": 0.5, "mean_absolute_difference_in_changes_between_members_as_percent_of_their_mean_size": 2.1}}}]}